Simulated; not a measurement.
{"formula": "K2UNp2Se6", "space_group": "C2/m", "property": "orbital make-up of the electronic states", "method": {"name": "r²SCAN+rVV10, with Löwdin's projections of the states", "program": "our DFT code", "known_error": "In our tests on 61 crystals, our DFT code and VASP agreed within 0.05 eV on a centre and 1 point on a share nine times in ten, but another choice of orbitals often changes a share by 10 to 60% of itself, and typically moves a centre by 0.1 eV, or by 0.3 for an early metal's d and 0.7 for a metal's p."}, "notes": ["Our DFT code projects the states on free atoms' orbitals, made orthogonal by Löwdin's method, and our own script averages over energy, so counts and shares are approximate.", "A shell's centre is the mean energy of the middle 80% of its filled states, over all its element's atoms, and its marks are the means around their 10% and 90% points. Its count includes its share of the bonds, so a formally empty shell has one too.", "Energies are from the valence-band top, and states are counted down to −12 eV, or −17 for K 3p, U 6d, Np 6d and Se 4p. A shell may have gaps between its marks, so its centre is a mean and needn't be a level. Weight in a distant band can pull a mark far out, and the centre too.", "In reality the 5f states of U and Np are much changed by spin–orbit coupling and by correlation, which are left out, so their figures are only a rough guide.", "The shares of the highest filled and the lowest empty state are means over any states that are degenerate with them. Those within 0.3 eV can differ, since a flatter band nearby can outweigh that state.", "The rest of the states lies in shells that aren't named, such as most elements' outer s, or in no orbital, as between the atoms. Most metals' empty p shells aren't projected on, so their neighbours' counts and shares take in part of that weight.", "The d shells of U and Np are wide enough to take in part of the neighbours' states, so their weight in the filled states can be too high.", "These states are calculated without spin–orbit coupling, which would split Se 4p.", "The remaining notes are on the crystal's structure and ground state.", "A partly filled 5f shell has several states in r²SCAN, and a calculation can end in one that is up to 0.1 eV per atom above the lowest, with another gap and another ranking of the magnetic orders.", "The ground state's moments on uranium and neptunium are the spins alone, without the orbital moments that spin–orbit coupling brings. The real moments on uranium and neptunium, and their order, may be quite different, or they may vanish.", "r²SCAN puts the filled 5f levels of uranium and neptunium too high and the empty ones too low, so the real gap may be much wider than r²SCAN's.", "r²SCAN+rVV10 can choose the wrong magnetic order, or give one to a crystal that really has none."], "caution": "The crystal's structure or ground state is in some doubt; see the notes after the results.", "structure": {"cell": {"a": 7.375, "b": 12.7, "c": 7.994, "beta": 107.93}, "sites": [["K", "4g", 0, 0.1688, 0], ["U", "2c", 0, 0, 0.5], ["Np", "4h", 0, 0.3337, 0.5], ["Se", "4i", 0.2547, 0, 0.2943], ["Se", "8j", 0.2328, 0.163, 0.7064]], "relaxed_in": "r²SCAN+rVV10", "starting_structure": "a calculated one from the Alexandria database"}, "values": {"filled_shells": {"K 3p": {"electrons_per_atom": 6.0, "centre_eV": -14.08, "lower_mark_eV": -14.2, "upper_mark_eV": -13.9}, "U 6d": {"electrons_per_atom": 2.3, "centre_eV": null, "lower_mark_eV": null, "upper_mark_eV": -2.0}, "U 5f": {"electrons_per_atom": 2.9, "centre_eV": -0.64, "lower_mark_eV": -2.2, "upper_mark_eV": -0.1}, "Np 6d": {"electrons_per_atom": 1.9, "centre_eV": null, "lower_mark_eV": null, "upper_mark_eV": -1.9}, "Np 5f": {"electrons_per_atom": 4.2, "centre_eV": -0.43, "lower_mark_eV": -1.8, "upper_mark_eV": -0.1}, "Se 4p": {"electrons_per_atom": 4.6, "centre_eV": -2.5, "lower_mark_eV": -3.6, "upper_mark_eV": -1.7}}, "shares_within_0.3_eV_of_the_valence_band_top_percent": {"Np 5f": 59, "U 5f": 28, "Se 4p": 10, "Np 6d": 2, "U 6d": 1, "the rest": 1}, "shares_within_0.3_eV_of_the_conduction_band_bottom_percent": {"U 5f": 66, "Se 4p": 13, "Np 6d": 9, "Np 5f": 8, "U 6d": 1, "the rest": 3}, "shares_of_the_highest_filled_state_percent": {"U 5f": 46, "Np 5f": 39, "Se 4p": 11, "Np 6d": 3, "the rest": 1}, "shares_of_the_lowest_empty_state_percent": {"U 5f": 75, "Np 6d": 14, "Se 4p": 7, "Np 5f": 2, "the rest": 3}}, "ground_state": {"method": "r²SCAN+rVV10", "program": "our DFT code", "energy_above_hull_meV_per_atom": 11, "magnetic_order": "antiferromagnetic"}, "notes_on_the_results": {"notes": ["Part of U 6d lies far down, among the s bands, which pull its lower mark down to −12.5 eV, and can pull its centre too, which comes out at −4.07 eV, so neither is given as a value.", "Part of Np 6d lies far down, among the s bands, which pull its lower mark down to −12.5 eV, and can pull its centre too, which comes out at −3.88 eV, so neither is given as a value.", "The highest energy at which K 3p holds most of the states is −13.98 eV, and the next band begins 0.80 eV above that.", "The remaining notes are on the crystal's structure and ground state.", "In its magnetic order, a distortion strains the crystal by up to 0.4%, which is averaged out in the structure that is given.", "The ground state's band edges weren't searched for again with spin–orbit coupling, so its gap with that may be too wide."]}, "run_times": {"this_property": ["Our DFT code, r²SCAN+rVV10 single point with density of states (22 atoms, 48 k-points, 320-point k-mesh for the density of states, spin-polarised): 28 min on 16 vCPUs (Intel Xeon)."]}}